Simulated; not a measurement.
{"material": "amorphous Sm₂O₃ on 4H-SiC", "family": "amorphous insulators on GaN and silicon carbide", "design": {"channel": "4H-SiC", "host": "Sm", "guest": null, "share": 0.4, "nitrogen": 0}, "what": "one periodic stack of amorphous Sm₂O₃ and 4H-SiC(0001), with two interfaces", "formula": "Sm36C120H24O66Si120", "method": "Quenched from the melt with the learned potential PET-MAD, and partly relaxed in r²SCAN (our DFT code) with the channel's inner planes held. The barriers use this stack's line-up, HSE06 edges for the channel, and dielectric-dependent PBE0 edges for the vibrating glass. The channel is two mirrored halves, whose backs are capped with hydrogen and face each other across a gap.", "check_against_measurements": {"summary": "Barriers for holes were compared with 18 photoemission values from three groups, mostly of simple oxides on GaN. A change of insulator within one group's values was 0.63 eV off, against 1.03 eV for predicting no change, but among the metal oxides alone it was hardly better than predicting no change. Barriers for electrons failed the same check (1.6 eV off, no better than no change), and oxynitrides, the interface's own dipole and the other properties are unchecked.", "properties": {"barrier for holes": {"bar": "missed, with an error in a change of 0.63 eV, where 0.5 was allowed and predicting no change gives 1.03", "least_change_taken_as_resolved": "0.65 eV"}}, "failed": {"barrier for electrons": "an error in a change of 1.63 eV, against a bar of 0.50 and 1.60 for predicting no change"}}, "known_limit": "Against 12 measured cases on GaN and SiC, ten of this method's conduction edges were within about 0.8 eV, as often high as low. MgO's was about 3 eV too low, and that of an oxide of Al and Ti 1.5 eV too high. So a change in the barrier for electrons between insulators was no better than predicting none. Where our DFT code holds a lanthanide's 4f shell in the core, it uses pslibrary's PAW files with an added f projector. That projector was set by agreement with VASP, so a repeat in VASP isn't wholly independent.", "caveats": ["The learned potential treated Sm as Y. DFT has Sm with its 4f shell in the core, so the edges leave out any 4f levels.", "By our own rule, a cell is partly crystallised if its cations' strongest Bragg peak is over half a perfect crystal's. Glassy ones have 0.15 to 0.4 of it, and some lie between.", "The hybrid's gaps of these glasses can miss those of real films by about 2 eV either way. Silica's is 9.9 eV against a measured 8.9 (Afanas'ev and Stesmans, 2000), and MgO's barriers on GaN are 2.3 eV for holes and 0.1 for electrons, against a measured 1.2 and 2.8 (Supardan and colleagues, 2019)."], "caution": "Some of these results are doubtful; see the notes after them.", "quench_ps": 13.8, "partly_crystallised": false, "strongest_bragg_peak_of_the_cations": 0.373, "barriers_ev": {"electrons": 0.662, "holes": 1.214}, "r2scan_gap_at_one_k_point_ev": 1.091, "largest_force_left_ev_angstrom": 0.418, "structure_from_learned_potential": {"lattice_angstrom": [[9.228, 5.328, 0.0], [-9.228, 5.328, 0.0], [0.0, 0.0, 45.404]], "sites_fractional": [["Si", 0.0036, 0.5031, 0.6019], ["Si", 0.1712, 0.8374, 0.6035], ["Si", 0.0038, 0.0026, 0.6067], ["Si", 0.1682, 0.3373, 0.6052], ["Si", 0.3373, 0.6716, 0.6056], ["Si", 0.3383, 0.1698, 0.6027], ["Si", 0.5059, 0.5008, 0.6035], ["Si", 0.6658, 0.8301, 0.6037], ["Si", 0.5018, 0.0047, 0.6031], ["Si", 0.6736, 0.3357, 0.6023], ["Si", 0.8373, 0.6701, 0.605], ["Si", 0.8329, 0.1662, 0.6044], ["C", 0.1712, 0.6695, 0.5897], ["C", 0.3359, 0.0028, 0.5887], ["C", 0.1684, 0.1698, 0.5907], ["C", 0.3368, 0.5032, 0.5909], ["C", 0.5015, 0.8361, 0.5899], ["C", 0.5052, 0.3354, 0.5888], ["C", 0.6706, 0.6668, 0.5894], ["C", 0.8354, 0.9994, 0.5909], ["C", 0.6693, 0.1679, 0.5887], ["C", 0.8375, 0.5051, 0.5893], ["C", 0.0021, 0.8361, 0.5905], ["C", 0.0013, 0.3339, 0.5901], ["Si", 0.1674, 0.6668, 0.5483], ["Si", 0.3337, 0.0004, 0.5479], ["Si", 0.1663, 0.1669, 0.5489], ["Si", 0.3339, 0.5007, 0.5489], ["Si", 0.5, 0.8336, 0.5485], ["Si", 0.5007, 0.3336, 0.5479], ["Si", 0.6676, 0.6667, 0.5483], ["Si", 0.834, 0.9997, 0.549], ["Si", 0.6669, 0.1664, 0.5479], ["Si", 0.8344, 0.5013, 0.5479], ["Si", 0.9999, 0.8341, 0.5489], ["Si", 0.0003, 0.3334, 0.5484], ["C", 0.1667, 0.5, 0.5344], ["C", 0.3333, 0.8333, 0.5344], ["C", 0.1667, 1.0, 0.5344], ["C", 0.3333, 0.3333, 0.5344], ["C", 0.5, 0.6667, 0.5344], ["C", 0.5, 0.1667, 0.5344], ["C", 0.6667, 0.5, 0.5344], ["C", 0.8333, 0.8333, 0.5344], ["C", 0.6667, 1.0, 0.5344], ["C", 0.8333, 0.3333, 0.5344], ["C", 0.0, 0.6667, 0.5344], ["C", 0.0, 0.1667, 0.5344], ["Si", 0.1667, 0.5, 0.4927], ["Si", 0.3333, 0.8333, 0.4927], ["Si", 0.1667, 1.0, 0.4927], ["Si", 0.3333, 0.3333, 0.4927], ["Si", 0.5, 0.6667, 0.4927], ["Si", 0.5, 0.1667, 0.4927], ["Si", 0.6667, 0.5, 0.4927], ["Si", 0.8333, 0.8333, 0.4927], ["Si", 0.6667, 1.0, 0.4927], ["Si", 0.8333, 0.3333, 0.4927], ["Si", 0.0, 0.6667, 0.4927], ["Si", 0.0, 0.1667, 0.4927], ["C", 0.1667, 0.6667, 0.4788], ["C", 0.3333, 0.0, 0.4788], ["C", 0.1667, 0.1667, 0.4788], ["C", 0.3333, 0.5, 0.4788], ["C", 0.5, 0.8333, 0.4788], ["C", 0.5, 0.3333, 0.4788], ["C", 0.6667, 0.6667, 0.4788], ["C", 0.8333, 0.0, 0.4788], ["C", 0.6667, 0.1667, 0.4788], ["C", 0.8333, 0.5, 0.4788], ["C", 0.0, 0.8333, 0.4788], ["C", 0.0, 0.3333, 0.4788], ["Si", 0.1667, 0.6667, 0.4372], ["Si", 0.3333, 0.0, 0.4372], ["Si", 0.1667, 0.1667, 0.4372], ["Si", 0.3333, 0.5, 0.4372], ["Si", 0.5, 0.8333, 0.4372], ["Si", 0.5, 0.3333, 0.4372], ["Si", 0.6667, 0.6667, 0.4372], ["Si", 0.8333, 0.0, 0.4372], ["Si", 0.6667, 0.1667, 0.4372], ["Si", 0.8333, 0.5, 0.4372], ["Si", 0.0, 0.8333, 0.4372], ["Si", 0.0, 0.3333, 0.4372], ["C", 1.0, 0.5, 0.4235], ["C", 0.1667, 0.8333, 0.4235], ["C", 0.0, 0.0, 0.4235], ["C", 0.1667, 0.3333, 0.4235], ["C", 0.3333, 0.6667, 0.4235], ["C", 0.3333, 0.1667, 0.4235], ["C", 0.5, 0.5, 0.4235], ["C", 0.6667, 0.8333, 0.4235], ["C", 0.5, 1.0, 0.4235], ["C", 0.6667, 0.3333, 0.4235], ["C", 0.8333, 0.6667, 0.4235], ["C", 0.8333, 0.1667, 0.4235], ["Si", 1.0, 0.5, 0.3817], ["Si", 0.1667, 0.8333, 0.3817], ["Si", 0.0, 0.0, 0.3817], ["Si", 0.1667, 0.3333, 0.3817], ["Si", 0.3333, 0.6667, 0.3817], ["Si", 0.3333, 0.1667, 0.3817], ["Si", 0.5, 0.5, 0.3817], ["Si", 0.6667, 0.8333, 0.3817], ["Si", 0.5, 1.0, 0.3817], ["Si", 0.6667, 0.3333, 0.3817], ["Si", 0.8333, 0.6667, 0.3817], ["Si", 0.8333, 0.1667, 0.3817], ["C", 0.1667, 0.6667, 0.3679], ["C", 0.3333, 0.0, 0.3679], ["C", 0.1667, 0.1667, 0.3679], ["C", 0.3333, 0.5, 0.3679], ["C", 0.5, 0.8333, 0.3679], ["C", 0.5, 0.3333, 0.3679], ["C", 0.6667, 0.6667, 0.3679], ["C", 0.8333, 0.0, 0.3679], ["C", 0.6667, 0.1667, 0.3679], ["C", 0.8333, 0.5, 0.3679], ["C", 0.0, 0.8333, 0.3679], ["C", 0.0, 0.3333, 0.3679], ["H", 0.1667, 0.6667, 0.3443], ["H", 0.3333, 0.0, 0.3443], ["H", 0.1667, 0.1667, 0.3443], ["H", 0.3333, 0.5, 0.3443], ["H", 0.5, 0.8333, 0.3443], ["H", 0.5, 0.3333, 0.3443], ["H", 0.6667, 0.6667, 0.3443], ["H", 0.8333, 0.0, 0.3443], ["H", 0.6667, 0.1667, 0.3443], ["H", 0.8333, 0.5, 0.3443], ["H", 0.0, 0.8333, 0.3443], ["H", 0.0, 0.3333, 0.3443], ["Si", 0.0054, 0.5058, 0.9998], ["Si", 0.1667, 0.8358, 0.0036], ["Si", 0.9997, 0.003, 0.0012], ["Si", 0.1677, 0.3411, 0.9991], ["Si", 0.3375, 0.6742, 0.9993], ["Si", 0.3304, 0.1721, 0.999], ["Si", 0.4999, 0.5051, 0.9987], ["Si", 0.6705, 0.837, 0.9983], ["Si", 0.4994, 0.0021, 0.9992], ["Si", 0.6617, 0.333, 0.9989], ["Si", 0.8349, 0.6638, 0.9988], ["Si", 0.8345, 0.1732, 0.9985], ["C", 0.1695, 0.6709, 0.0147], ["C", 0.3341, 0.0054, 0.0135], ["C", 0.1663, 0.1717, 0.0138], ["C", 0.3342, 0.5053, 0.0137], ["C", 0.5043, 0.8382, 0.0134], ["C", 0.4979, 0.3359, 0.0134], ["C", 0.6702, 0.67, 0.0127], ["C", 0.8333, 0.0045, 0.0137], ["C", 0.6654, 0.1686, 0.0132], ["C", 0.8332, 0.4987, 0.0132], ["C", 0.9982, 0.8335, 0.0142], ["C", 0.0008, 0.3375, 0.0137], ["Si", 0.1671, 0.667, 0.0559], ["Si", 0.3337, 0.0011, 0.0556], ["Si", 0.167, 0.1683, 0.0553], ["Si", 0.3336, 0.5009, 0.055], ["Si", 0.5014, 0.8342, 0.055], ["Si", 0.4995, 0.3338, 0.0549], ["Si", 0.6672, 0.6672, 0.0547], ["Si", 0.8328, 0.0009, 0.0551], ["Si", 0.6666, 0.167, 0.0549], ["Si", 0.8328, 0.4992, 0.0549], ["Si", 0.9992, 0.8328, 0.0558], ["Si", 0.9999, 0.3337, 0.0551], ["C", 0.1667, 0.5, 0.0692], ["C", 0.3333, 0.8333, 0.0692], ["C", 0.1667, 1.0, 0.0692], ["C", 0.3333, 0.3333, 0.0692], ["C", 0.5, 0.6667, 0.0692], ["C", 0.5, 0.1667, 0.0692], ["C", 0.6667, 0.5, 0.0692], ["C", 0.8333, 0.8333, 0.0692], ["C", 0.6667, 1.0, 0.0692], ["C", 0.8333, 0.3333, 0.0692], ["C", 0.0, 0.6667, 0.0692], ["C", 0.0, 0.1667, 0.0692], ["Si", 0.1667, 0.5, 0.1109], ["Si", 0.3333, 0.8333, 0.1109], ["Si", 0.1667, 1.0, 0.1109], ["Si", 0.3333, 0.3333, 0.1109], ["Si", 0.5, 0.6667, 0.1109], ["Si", 0.5, 0.1667, 0.1109], ["Si", 0.6667, 0.5, 0.1109], ["Si", 0.8333, 0.8333, 0.1109], ["Si", 0.6667, 1.0, 0.1109], ["Si", 0.8333, 0.3333, 0.1109], ["Si", 0.0, 0.6667, 0.1109], ["Si", 0.0, 0.1667, 0.1109], ["C", 0.1667, 0.6667, 0.1248], ["C", 0.3333, 0.0, 0.1248], ["C", 0.1667, 0.1667, 0.1248], ["C", 0.3333, 0.5, 0.1248], ["C", 0.5, 0.8333, 0.1248], ["C", 0.5, 0.3333, 0.1248], ["C", 0.6667, 0.6667, 0.1248], ["C", 0.8333, 0.0, 0.1248], ["C", 0.6667, 0.1667, 0.1248], ["C", 0.8333, 0.5, 0.1248], ["C", 0.0, 0.8333, 0.1248], ["C", 0.0, 0.3333, 0.1248], ["Si", 0.1667, 0.6667, 0.1664], ["Si", 0.3333, 0.0, 0.1664], ["Si", 0.1667, 0.1667, 0.1664], ["Si", 0.3333, 0.5, 0.1664], ["Si", 0.5, 0.8333, 0.1664], ["Si", 0.5, 0.3333, 0.1664], ["Si", 0.6667, 0.6667, 0.1664], ["Si", 0.8333, 0.0, 0.1664], ["Si", 0.6667, 0.1667, 0.1664], ["Si", 0.8333, 0.5, 0.1664], ["Si", 0.0, 0.8333, 0.1664], ["Si", 0.0, 0.3333, 0.1664], ["C", 1.0, 0.5, 0.1801], ["C", 0.1667, 0.8333, 0.1801], ["C", 0.0, 0.0, 0.1801], ["C", 0.1667, 0.3333, 0.1801], ["C", 0.3333, 0.6667, 0.1801], ["C", 0.3333, 0.1667, 0.1801], ["C", 0.5, 0.5, 0.1801], ["C", 0.6667, 0.8333, 0.1801], ["C", 0.5, 1.0, 0.1801], ["C", 0.6667, 0.3333, 0.1801], ["C", 0.8333, 0.6667, 0.1801], ["C", 0.8333, 0.1667, 0.1801], ["Si", 1.0, 0.5, 0.2218], ["Si", 0.1667, 0.8333, 0.2218], ["Si", 0.0, 0.0, 0.2218], ["Si", 0.1667, 0.3333, 0.2218], ["Si", 0.3333, 0.6667, 0.2218], ["Si", 0.3333, 0.1667, 0.2218], ["Si", 0.5, 0.5, 0.2218], ["Si", 0.6667, 0.8333, 0.2218], ["Si", 0.5, 1.0, 0.2218], ["Si", 0.6667, 0.3333, 0.2218], ["Si", 0.8333, 0.6667, 0.2218], ["Si", 0.8333, 0.1667, 0.2218], ["C", 0.1667, 0.6667, 0.2357], ["C", 0.3333, 0.0, 0.2357], ["C", 0.1667, 0.1667, 0.2357], ["C", 0.3333, 0.5, 0.2357], ["C", 0.5, 0.8333, 0.2357], ["C", 0.5, 0.3333, 0.2357], ["C", 0.6667, 0.6667, 0.2357], ["C", 0.8333, 0.0, 0.2357], ["C", 0.6667, 0.1667, 0.2357], ["C", 0.8333, 0.5, 0.2357], ["C", 0.0, 0.8333, 0.2357], ["C", 0.0, 0.3333, 0.2357], ["H", 0.1667, 0.6667, 0.2593], ["H", 0.3333, 0.0, 0.2593], ["H", 0.1667, 0.1667, 0.2593], ["H", 0.3333, 0.5, 0.2593], ["H", 0.5, 0.8333, 0.2593], ["H", 0.5, 0.3333, 0.2593], ["H", 0.6667, 0.6667, 0.2593], ["H", 0.8333, 0.0, 0.2593], ["H", 0.6667, 0.1667, 0.2593], ["H", 0.8333, 0.5, 0.2593], ["H", 0.0, 0.8333, 0.2593], ["H", 0.0, 0.3333, 0.2593], ["O", 0.8569, 0.8712, 0.7855], ["Sm", 0.8365, 0.8969, 0.7368], ["Sm", 0.0828, 0.1643, 0.9316], ["O", 0.6903, 0.4858, 0.9052], ["Sm", 0.1259, 0.9341, 0.6738], ["Sm", 0.4982, 0.2034, 0.8617], ["O", 0.9989, 0.9948, 0.9659], ["Sm", 0.9614, 0.3838, 0.7433], ["O", 0.0238, 0.522, 0.9643], ["O", 0.4115, 0.5527, 0.6901], ["O", 0.749, 0.901, 0.6904], ["Sm", 0.214, 0.5915, 0.6833], ["O", 0.6826, 0.8453, 0.962], ["O", 0.4478, 0.152, 0.9084], ["O", 0.9044, 0.1428, 0.7347], ["O", 0.8303, 0.1661, 0.6394], ["O", 0.8594, 0.0235, 0.9142], ["O", 0.9736, 0.3609, 0.7936], ["O", 0.4799, 0.1994, 0.8113], ["O", 0.3523, 0.1795, 0.6382], ["Sm", 0.4482, 0.6126, 0.7383], ["O", 0.4976, 0.5064, 0.9635], ["O", 0.1032, 0.9708, 0.9148], ["Sm", 0.3753, 0.7918, 0.8707], ["O", 0.9296, 0.5889, 0.7487], ["O", 0.1687, 0.3457, 0.6412], ["O", 0.3378, 0.684, 0.6413], ["Sm", 0.209, 0.5417, 0.9308], ["O", 0.8563, 0.7915, 0.8856], ["Sm", 0.6644, 0.0094, 0.9347], ["O", 0.4035, 0.7903, 0.8213], ["O", 0.1725, 0.5526, 0.8508], ["Sm", 0.92, 0.6984, 0.7936], ["O", 0.9412, 0.6752, 0.8409], ["O", 0.849, 0.6582, 0.9628], ["O", 0.8348, 0.6643, 0.6414], ["O", 0.716, 0.2792, 0.7503], ["O", 0.1994, 0.5584, 0.7403], ["Sm", 0.7198, 0.5881, 0.86], ["Sm", 0.5897, 0.0375, 0.7425], ["Sm", 0.6631, 0.6591, 0.6744], ["O", 0.4347, 0.5936, 0.7868], ["O", 0.6397, 0.0976, 0.6937], ["Sm", 0.2949, 0.9751, 0.9352], ["O", 0.9799, 0.3915, 0.6917], ["O", 0.9823, 0.4103, 0.9063], ["O", 0.1646, 0.3482, 0.9633], ["O", 0.6602, 0.7508, 0.8421], ["O", 0.8312, 0.1795, 0.9628], ["O", 0.2125, 0.7784, 0.9046], ["Sm", 0.8784, 0.5069, 0.6682], ["O", 0.1812, 0.8444, 0.6384], ["O", 0.6461, 0.8042, 0.6387], ["Sm", 0.8585, 0.8256, 0.9331], ["O", 0.3204, 0.1685, 0.9628], ["Sm", 0.42, 0.3713, 0.799], ["Sm", 0.3627, 0.9604, 0.8035], ["O", 0.2042, 0.1595, 0.7841], ["Sm", 0.2734, 0.1335, 0.7415], ["Sm", 0.536, 0.2006, 0.6701], ["O", 0.0713, 0.9321, 0.7235], ["Sm", 0.0887, 0.8409, 0.8745], ["Sm", 0.3341, 0.3446, 0.6672], ["Sm", 0.7811, 0.9478, 0.8693], ["Sm", 0.6834, 0.4694, 0.7406], ["O", 0.6716, 0.4348, 0.6903], ["Sm", 0.1649, 0.7633, 0.7368], ["O", 0.336, 0.6869, 0.9643], ["O", 0.9296, 0.1544, 0.8466], ["Sm", 0.0304, 0.1832, 0.8026], ["O", 0.6979, 0.4944, 0.7922], ["O", 0.4844, 0.4029, 0.8518], ["O", 0.3652, 0.9961, 0.752], ["O", 0.015, 0.0054, 0.6426], ["O", 0.3691, 0.7974, 0.7049], ["O", 0.5933, 0.9581, 0.8872], ["O", 0.0716, 0.6953, 0.6892], ["Sm", 0.2216, 0.5773, 0.8033], ["O", 0.377, 0.6217, 0.896], ["Sm", 0.9521, 0.3731, 0.8598], ["Sm", 0.8677, 0.1434, 0.6844], ["O", 0.2677, 0.3231, 0.9066], ["Sm", 0.7106, 0.2835, 0.8004], ["Sm", 0.8399, 0.4574, 0.9349], ["Sm", 0.6081, 0.8168, 0.8001], ["O", 0.322, 0.1577, 0.6928], ["O", 0.6925, 0.3415, 0.6376], ["O", 0.2258, 0.3694, 0.8199], ["O", 0.3055, 0.9671, 0.8518], ["O", 0.4886, 0.9995, 0.9633], ["O", 0.7335, 0.3275, 0.8493], ["Sm", 0.4788, 0.3561, 0.9306], ["O", 0.4409, 0.3781, 0.748], ["O", 0.5127, 0.493, 0.6392], ["O", 0.6132, 0.0404, 0.7927], ["O", 0.1578, 0.7566, 0.7873], ["Sm", 0.5338, 0.8775, 0.6703], ["O", 0.5041, 0.0172, 0.6389], ["Sm", 0.3116, 0.4433, 0.8663], ["O", 0.6528, 0.3327, 0.9628], ["O", 0.6839, 0.6633, 0.7241], ["O", 0.6041, 0.8431, 0.7506]]}, "structure_after_r2scan": {"lattice_angstrom": [[9.228, 5.328, 0.0], [-9.228, 5.328, 0.0], [0.0, 0.0, 45.404]], "sites_fractional": [["Si", 0.0029, 0.5009, 0.5945], ["Si", 0.172, 0.8388, 0.6039], ["Si", 0.0009, 0.0036, 0.606], ["Si", 0.1679, 0.3357, 0.6044], ["Si", 0.3371, 0.6672, 0.6046], ["Si", 0.3367, 0.1674, 0.6018], ["Si", 0.5031, 0.4977, 0.603], ["Si", 0.6674, 0.8285, 0.6033], ["Si", 0.5007, 0.9982, 0.6024], ["Si", 0.6614, 0.3266, 0.6017], ["Si", 0.8376, 0.6679, 0.6055], ["Si", 0.8298, 0.1692, 0.603], ["C", 0.1699, 0.6689, 0.5898], ["C", 0.3355, 0.0004, 0.5885], ["C", 0.1667, 0.168, 0.5904], ["C", 0.3349, 0.5003, 0.5903], ["C", 0.5012, 0.8314, 0.5895], ["C", 0.501, 0.3335, 0.5878], ["C", 0.6709, 0.6643, 0.5897], ["C", 0.8339, 0.0015, 0.5909], ["C", 0.6654, 0.1646, 0.588], ["C", 0.8335, 0.4992, 0.5902], ["C", 0.0015, 0.8356, 0.5912], ["C", 0.0015, 0.333, 0.589], ["Si", 0.1681, 0.6678, 0.5474], ["Si", 0.3336, 0.0003, 0.5478], ["Si", 0.1665, 0.1668, 0.5487], ["Si", 0.3341, 0.5, 0.5486], ["Si", 0.5004, 0.8327, 0.5483], ["Si", 0.4997, 0.3329, 0.5474], ["Si", 0.6677, 0.6664, 0.5484], ["Si", 0.8331, 0.9999, 0.5489], ["Si", 0.6655, 0.1652, 0.5475], ["Si", 0.8326, 0.5001, 0.5473], ["Si", 0.9998, 0.8346, 0.5491], ["Si", 0.0005, 0.3325, 0.547], ["C", 0.1667, 0.5, 0.5344], ["C", 0.3333, 0.8333, 0.5344], ["C", 0.1667, 1.0, 0.5344], ["C", 0.3333, 0.3333, 0.5344], ["C", 0.5, 0.6667, 0.5344], ["C", 0.5, 0.1667, 0.5344], ["C", 0.6667, 0.5, 0.5344], ["C", 0.8333, 0.8333, 0.5344], ["C", 0.6667, 1.0, 0.5344], ["C", 0.8333, 0.3333, 0.5344], ["C", 0.0, 0.6667, 0.5344], ["C", 0.0, 0.1667, 0.5344], ["Si", 0.1667, 0.5, 0.4927], ["Si", 0.3333, 0.8333, 0.4927], ["Si", 0.1667, 1.0, 0.4927], ["Si", 0.3333, 0.3333, 0.4927], ["Si", 0.5, 0.6667, 0.4927], ["Si", 0.5, 0.1667, 0.4927], ["Si", 0.6667, 0.5, 0.4927], ["Si", 0.8333, 0.8333, 0.4927], ["Si", 0.6667, 1.0, 0.4927], ["Si", 0.8333, 0.3333, 0.4927], ["Si", 0.0, 0.6667, 0.4927], ["Si", 0.0, 0.1667, 0.4927], ["C", 0.1667, 0.6667, 0.4788], ["C", 0.3333, 0.0, 0.4788], ["C", 0.1667, 0.1667, 0.4788], ["C", 0.3333, 0.5, 0.4788], ["C", 0.5, 0.8333, 0.4788], ["C", 0.5, 0.3333, 0.4788], ["C", 0.6667, 0.6667, 0.4788], ["C", 0.8333, 0.0, 0.4788], ["C", 0.6667, 0.1667, 0.4788], ["C", 0.8333, 0.5, 0.4788], ["C", 0.0, 0.8333, 0.4788], ["C", 0.0, 0.3333, 0.4788], ["Si", 0.1667, 0.6667, 0.4372], ["Si", 0.3333, 0.0, 0.4372], ["Si", 0.1667, 0.1667, 0.4372], ["Si", 0.3333, 0.5, 0.4372], ["Si", 0.5, 0.8333, 0.4372], ["Si", 0.5, 0.3333, 0.4372], ["Si", 0.6667, 0.6667, 0.4372], ["Si", 0.8333, 0.0, 0.4372], ["Si", 0.6667, 0.1667, 0.4372], ["Si", 0.8333, 0.5, 0.4372], ["Si", 0.0, 0.8333, 0.4372], ["Si", 0.0, 0.3333, 0.4372], ["C", 1.0, 0.5, 0.4235], ["C", 0.1667, 0.8333, 0.4235], ["C", 0.0, 0.0, 0.4235], ["C", 0.1667, 0.3333, 0.4235], ["C", 0.3333, 0.6667, 0.4235], ["C", 0.3333, 0.1667, 0.4235], ["C", 0.5, 0.5, 0.4235], ["C", 0.6667, 0.8333, 0.4235], ["C", 0.5, 1.0, 0.4235], ["C", 0.6667, 0.3333, 0.4235], ["C", 0.8333, 0.6667, 0.4235], ["C", 0.8333, 0.1667, 0.4235], ["Si", 1.0, 0.5, 0.3817], ["Si", 0.1667, 0.8333, 0.3817], ["Si", 0.0, 0.0, 0.3817], ["Si", 0.1667, 0.3333, 0.3817], ["Si", 0.3333, 0.6667, 0.3817], ["Si", 0.3333, 0.1667, 0.3817], ["Si", 0.5, 0.5, 0.3817], ["Si", 0.6667, 0.8333, 0.3817], ["Si", 0.5, 1.0, 0.3817], ["Si", 0.6667, 0.3333, 0.3817], ["Si", 0.8333, 0.6667, 0.3817], ["Si", 0.8333, 0.1667, 0.3817], ["C", 0.1667, 0.6667, 0.3679], ["C", 0.3333, 0.0, 0.3679], ["C", 0.1667, 0.1667, 0.3679], ["C", 0.3333, 0.5, 0.3679], ["C", 0.5, 0.8333, 0.3679], ["C", 0.5, 0.3333, 0.3679], ["C", 0.6667, 0.6667, 0.3679], ["C", 0.8333, 0.0, 0.3679], ["C", 0.6667, 0.1667, 0.3679], ["C", 0.8333, 0.5, 0.3679], ["C", 0.0, 0.8333, 0.3679], ["C", 0.0, 0.3333, 0.3679], ["H", 0.1667, 0.6667, 0.3443], ["H", 0.3333, 0.0, 0.3443], ["H", 0.1667, 0.1667, 0.3443], ["H", 0.3333, 0.5, 0.3443], ["H", 0.5, 0.8333, 0.3443], ["H", 0.5, 0.3333, 0.3443], ["H", 0.6667, 0.6667, 0.3443], ["H", 0.8333, 0.0, 0.3443], ["H", 0.6667, 0.1667, 0.3443], ["H", 0.8333, 0.5, 0.3443], ["H", 0.0, 0.8333, 0.3443], ["H", 0.0, 0.3333, 0.3443], ["Si", 0.0035, 0.5016, 0.0004], ["Si", 0.1648, 0.8319, 0.01], ["Si", 0.9982, 0.999, 0.9999], ["Si", 0.1664, 0.3355, 0.9997], ["Si", 0.3369, 0.671, 0.0002], ["Si", 0.33, 0.1719, 0.0008], ["Si", 0.5028, 0.5054, 0.9983], ["Si", 0.6647, 0.8386, 0.9997], ["Si", 0.4954, 0.9963, 0.0011], ["Si", 0.6617, 0.3288, 0.9993], ["Si", 0.835, 0.6622, 0.9993], ["Si", 0.8336, 0.1689, 0.9988], ["C", 0.1679, 0.667, 0.0153], ["C", 0.3309, 0.0026, 0.0146], ["C", 0.1633, 0.1671, 0.0142], ["C", 0.3348, 0.502, 0.0134], ["C", 0.4995, 0.8344, 0.0152], ["C", 0.4995, 0.336, 0.0135], ["C", 0.6704, 0.6708, 0.0126], ["C", 0.8337, 0.0022, 0.0136], ["C", 0.6641, 0.1646, 0.0135], ["C", 0.8323, 0.4965, 0.0134], ["C", 0.9973, 0.8312, 0.0144], ["C", 0.9999, 0.3344, 0.0139], ["Si", 0.1668, 0.6656, 0.0568], ["Si", 0.3335, 0.0011, 0.0567], ["Si", 0.1657, 0.1674, 0.0553], ["Si", 0.3342, 0.5003, 0.0548], ["Si", 0.5007, 0.8334, 0.0557], ["Si", 0.4999, 0.3345, 0.055], ["Si", 0.667, 0.6671, 0.0546], ["Si", 0.8334, 0.0011, 0.0549], ["Si", 0.6669, 0.1662, 0.055], ["Si", 0.8323, 0.4984, 0.055], ["Si", 0.9984, 0.8328, 0.0565], ["Si", 0.9993, 0.3328, 0.0551], ["C", 0.1667, 0.5, 0.0692], ["C", 0.3333, 0.8333, 0.0692], ["C", 0.1667, 1.0, 0.0692], ["C", 0.3333, 0.3333, 0.0692], ["C", 0.5, 0.6667, 0.0692], ["C", 0.5, 0.1667, 0.0692], ["C", 0.6667, 0.5, 0.0692], ["C", 0.8333, 0.8333, 0.0692], ["C", 0.6667, 1.0, 0.0692], ["C", 0.8333, 0.3333, 0.0692], ["C", 0.0, 0.6667, 0.0692], ["C", 0.0, 0.1667, 0.0692], ["Si", 0.1667, 0.5, 0.1109], ["Si", 0.3333, 0.8333, 0.1109], ["Si", 0.1667, 1.0, 0.1109], ["Si", 0.3333, 0.3333, 0.1109], ["Si", 0.5, 0.6667, 0.1109], ["Si", 0.5, 0.1667, 0.1109], ["Si", 0.6667, 0.5, 0.1109], ["Si", 0.8333, 0.8333, 0.1109], ["Si", 0.6667, 1.0, 0.1109], ["Si", 0.8333, 0.3333, 0.1109], ["Si", 0.0, 0.6667, 0.1109], ["Si", 0.0, 0.1667, 0.1109], ["C", 0.1667, 0.6667, 0.1248], ["C", 0.3333, 0.0, 0.1248], ["C", 0.1667, 0.1667, 0.1248], ["C", 0.3333, 0.5, 0.1248], ["C", 0.5, 0.8333, 0.1248], ["C", 0.5, 0.3333, 0.1248], ["C", 0.6667, 0.6667, 0.1248], ["C", 0.8333, 0.0, 0.1248], ["C", 0.6667, 0.1667, 0.1248], ["C", 0.8333, 0.5, 0.1248], ["C", 0.0, 0.8333, 0.1248], ["C", 0.0, 0.3333, 0.1248], ["Si", 0.1667, 0.6667, 0.1664], ["Si", 0.3333, 0.0, 0.1664], ["Si", 0.1667, 0.1667, 0.1664], ["Si", 0.3333, 0.5, 0.1664], ["Si", 0.5, 0.8333, 0.1664], ["Si", 0.5, 0.3333, 0.1664], ["Si", 0.6667, 0.6667, 0.1664], ["Si", 0.8333, 0.0, 0.1664], ["Si", 0.6667, 0.1667, 0.1664], ["Si", 0.8333, 0.5, 0.1664], ["Si", 0.0, 0.8333, 0.1664], ["Si", 0.0, 0.3333, 0.1664], ["C", 1.0, 0.5, 0.1801], ["C", 0.1667, 0.8333, 0.1801], ["C", 0.0, 0.0, 0.1801], ["C", 0.1667, 0.3333, 0.1801], ["C", 0.3333, 0.6667, 0.1801], ["C", 0.3333, 0.1667, 0.1801], ["C", 0.5, 0.5, 0.1801], ["C", 0.6667, 0.8333, 0.1801], ["C", 0.5, 1.0, 0.1801], ["C", 0.6667, 0.3333, 0.1801], ["C", 0.8333, 0.6667, 0.1801], ["C", 0.8333, 0.1667, 0.1801], ["Si", 1.0, 0.5, 0.2218], ["Si", 0.1667, 0.8333, 0.2218], ["Si", 0.0, 0.0, 0.2218], ["Si", 0.1667, 0.3333, 0.2218], ["Si", 0.3333, 0.6667, 0.2218], ["Si", 0.3333, 0.1667, 0.2218], ["Si", 0.5, 0.5, 0.2218], ["Si", 0.6667, 0.8333, 0.2218], ["Si", 0.5, 1.0, 0.2218], ["Si", 0.6667, 0.3333, 0.2218], ["Si", 0.8333, 0.6667, 0.2218], ["Si", 0.8333, 0.1667, 0.2218], ["C", 0.1667, 0.6667, 0.2357], ["C", 0.3333, 0.0, 0.2357], ["C", 0.1667, 0.1667, 0.2357], ["C", 0.3333, 0.5, 0.2357], ["C", 0.5, 0.8333, 0.2357], ["C", 0.5, 0.3333, 0.2357], ["C", 0.6667, 0.6667, 0.2357], ["C", 0.8333, 0.0, 0.2357], ["C", 0.6667, 0.1667, 0.2357], ["C", 0.8333, 0.5, 0.2357], ["C", 0.0, 0.8333, 0.2357], ["C", 0.0, 0.3333, 0.2357], ["H", 0.1667, 0.6667, 0.2593], ["H", 0.3333, 0.0, 0.2593], ["H", 0.1667, 0.1667, 0.2593], ["H", 0.3333, 0.5, 0.2593], ["H", 0.5, 0.8333, 0.2593], ["H", 0.5, 0.3333, 0.2593], ["H", 0.6667, 0.6667, 0.2593], ["H", 0.8333, 0.0, 0.2593], ["H", 0.6667, 0.1667, 0.2593], ["H", 0.8333, 0.5, 0.2593], ["H", 0.0, 0.8333, 0.2593], ["H", 0.0, 0.3333, 0.2593], ["O", 0.8481, 0.8633, 0.7904], ["Sm", 0.8297, 0.8716, 0.7391], ["Sm", 0.0359, 0.1488, 0.93], ["O", 0.678, 0.4942, 0.9104], ["Sm", 0.0719, 0.8786, 0.6735], ["Sm", 0.5084, 0.1581, 0.8662], ["O", 0.9977, 0.9804, 0.9647], ["Sm", 0.9643, 0.3426, 0.7434], ["O", 0.0262, 0.5194, 0.9651], ["O", 0.42, 0.553, 0.6892], ["O", 0.7686, 0.8788, 0.6912], ["Sm", 0.2039, 0.5686, 0.6827], ["O", 0.6549, 0.8501, 0.9643], ["O", 0.4619, 0.1258, 0.9153], ["O", 0.9949, 0.1304, 0.7404], ["O", 0.8358, 0.1986, 0.638], ["O", 0.8054, 0.976, 0.9147], ["O", 0.9708, 0.3247, 0.7951], ["O", 0.4906, 0.1787, 0.8153], ["O", 0.3489, 0.1747, 0.6371], ["Sm", 0.4364, 0.5714, 0.7402], ["O", 0.516, 0.5162, 0.9625], ["O", 0.1413, 0.0282, 0.9095], ["Sm", 0.343, 0.7789, 0.8722], ["O", 0.9171, 0.5413, 0.7495], ["O", 0.1579, 0.3406, 0.6406], ["O", 0.334, 0.6723, 0.6402], ["Sm", 0.2144, 0.5254, 0.9311], ["O", 0.8312, 0.7651, 0.8878], ["Sm", 0.6397, 0.0286, 0.9333], ["O", 0.3841, 0.7697, 0.823], ["O", 0.1744, 0.5367, 0.8562], ["Sm", 0.9089, 0.6769, 0.7936], ["O", 0.9422, 0.6748, 0.8401], ["O", 0.8517, 0.6583, 0.9634], ["O", 0.8455, 0.656, 0.6419], ["O", 0.7143, 0.2373, 0.7501], ["O", 0.1973, 0.5321, 0.7369], ["Sm", 0.7181, 0.5488, 0.8608], ["Sm", 0.5528, 0.9984, 0.7412], ["Sm", 0.6643, 0.6351, 0.6753], ["O", 0.4151, 0.5627, 0.7897], ["O", 0.6512, 0.0753, 0.6924], ["Sm", 0.2621, 0.959, 0.9393], ["O", 0.9804, 0.3503, 0.6917], ["O", 0.9653, 0.3508, 0.9101], ["O", 0.1655, 0.3357, 0.964], ["O", 0.601, 0.6739, 0.8455], ["O", 0.8324, 0.1728, 0.9629], ["O", 0.1699, 0.7598, 0.9064], ["Sm", 0.8518, 0.4407, 0.6677], ["O", 0.1877, 0.8442, 0.6388], ["O", 0.6636, 0.8092, 0.6386], ["Sm", 0.7337, 0.7324, 0.9344], ["O", 0.3226, 0.1674, 0.9653], ["Sm", 0.4119, 0.3333, 0.804], ["Sm", 0.337, 0.9459, 0.8035], ["O", 0.2101, 0.1025, 0.7918], ["Sm", 0.2229, 0.107, 0.7417], ["Sm", 0.5043, 0.1571, 0.6711], ["O", 0.0423, 0.8747, 0.7253], ["Sm", 0.0701, 0.854, 0.8758], ["Sm", 0.3215, 0.3257, 0.6674], ["Sm", 0.7338, 0.9009, 0.8696], ["Sm", 0.6708, 0.4261, 0.742], ["O", 0.6498, 0.3949, 0.6909], ["Sm", 0.149, 0.7347, 0.7368], ["O", 0.3312, 0.6813, 0.9654], ["O", 0.9051, 0.0964, 0.8465], ["Sm", 0.0195, 0.1326, 0.8032], ["O", 0.6875, 0.4638, 0.7943], ["O", 0.4798, 0.3569, 0.8588], ["O", 0.3372, 0.9752, 0.7513], ["O", 0.0015, 0.0108, 0.6424], ["O", 0.3532, 0.7937, 0.7044], ["O", 0.5759, 0.9804, 0.8807], ["O", 0.0405, 0.6483, 0.6863], ["Sm", 0.2044, 0.5479, 0.8059], ["O", 0.4226, 0.6593, 0.9007], ["Sm", 0.9625, 0.3264, 0.8624], ["Sm", 0.8898, 0.1137, 0.6759], ["O", 0.2578, 0.3497, 0.9075], ["Sm", 0.7173, 0.2546, 0.8022], ["Sm", 0.842, 0.4509, 0.9349], ["Sm", 0.5892, 0.7904, 0.8019], ["O", 0.2811, 0.118, 0.6921], ["O", 0.6591, 0.3205, 0.637], ["O", 0.2125, 0.3349, 0.8253], ["O", 0.2922, 0.9539, 0.8531], ["O", 0.4671, 0.9838, 0.9661], ["O", 0.756, 0.3248, 0.8527], ["Sm", 0.451, 0.3323, 0.9296], ["O", 0.4184, 0.3442, 0.75], ["O", 0.5046, 0.4862, 0.6386], ["O", 0.5925, 0.0083, 0.7919], ["O", 0.1421, 0.7217, 0.7871], ["Sm", 0.5279, 0.8504, 0.6709], ["O", 0.505, 0.9983, 0.6381], ["Sm", 0.36, 0.4763, 0.8666], ["O", 0.6551, 0.3223, 0.9634], ["O", 0.6806, 0.6309, 0.7263], ["O", 0.5895, 0.8116, 0.7507]]}, "definitions": "The barrier for holes is the channel's valence edge less the insulator's, and that for electrons is the insulator's conduction edge less the channel's. By our own rule, the glass's valence edge passes over one filled level for every 20 anions, which in oxides usually puts it 0.2 to 0.7 eV under the highest, and with nitrogen can put it further. Its conduction edge passes over up to as many empty levels that are spread over fewer than ten atoms.", "notes_on_the_results": {"caveats": ["Half or more of this design's stacks partly crystallised, so its mean barriers aren't those of a wholly amorphous insulator."]}, "run_times": ["r²SCAN and HSE06 on the channel's crystal in our DFT code (8 atoms): 8 s on 16 vCPUs (Intel Xeon).", "melt, quench and vibrations of the glass with PET-MAD, 6 runs (95 atoms): 1,280 to 1,773 s each on 4 vCPUs (AMD EPYC).", "r²SCAN relaxation of the glass in our DFT code, 6 runs (95 atoms): 160 to 521 s each on 16 vCPUs (AMD EPYC, Intel Xeon).", "levels of the glass in our DFT code, once with HSE06 and twice with dielectric-dependent PBE0, 6 runs (95 atoms): 225 to 435 s each on 16 vCPUs (AMD EPYC, Intel Xeon).", "melt and quench of the insulator on the channel with PET-MAD, 10 runs (270 atoms): 891 to 1,647 s each on 16 vCPUs (AMD EPYC, Intel Xeon).", "r²SCAN relaxation of the stack in our DFT code, 10 runs (366 atoms): 288 to 755 s each on 16 vCPUs (AMD EPYC, Intel Xeon)."]}